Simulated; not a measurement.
{"formula": "Ca2Pt3Al5", "space_group": "Cmc2_1", "property": "electric field gradients and quadrupole couplings", "method": {"name": "r²SCAN", "program": "dft", "known_error": "These runs use's own PAW data, which differ from the ground state's."}, "notes": ["The gradients are for atoms at rest. Vzz is the tensor's principal value of largest size. A coupling is the size of eQVzz/h, for the isotope's tabulated quadrupole moment Q (Stone, IAEA, INDC(NDS)-0833, 2021). A site's number counts its element's sites in the structure's order.", "Spin–orbit coupling is left out, which can move the gradients at and beside Pt. In our tests it moved some heavy elements' by next to nothing, and Bi's in Bi₂Se₃ by over half."], "caution": "Some of these results are doubtful; see the notes after them.", "values": {"sites": {"Ca1": {"Vzz_1e21_V_per_m2": 1.15, "asymmetry": 0.67, "isotope": "43Ca", "quadrupole_coupling_size_MHz": 1.14, "highest_NQR_line_MHz": 0.232}, "Ca2": {"Vzz_1e21_V_per_m2": 2.81, "asymmetry": 0.29, "isotope": "43Ca", "quadrupole_coupling_size_MHz": 2.77, "highest_NQR_line_MHz": 0.589}, "Pt1": {"Vzz_1e21_V_per_m2": 29.6, "asymmetry": 0.13, "Vzz_axis": "at 71° to its shortest bond (to Al)"}, "Pt2": {"Vzz_1e21_V_per_m2": -12.7, "asymmetry": 0.38, "Vzz_axis": "along a"}, "Pt3": {"Vzz_1e21_V_per_m2": 13.5, "asymmetry": 0.87, "Vzz_axis": "towards a neighbouring Al"}, "Al1": {"Vzz_1e21_V_per_m2": 2.32, "asymmetry": 0.51, "isotope": "27Al", "quadrupole_coupling_size_MHz": 8.22, "highest_NQR_line_MHz": 2.36}, "Al2": {"Vzz_1e21_V_per_m2": -1.0, "asymmetry": 0.85, "isotope": "27Al", "quadrupole_coupling_size_MHz": 3.54, "highest_NQR_line_MHz": 0.958}, "Al3": {"Vzz_1e21_V_per_m2": 1.84, "asymmetry": 0.09, "isotope": "27Al", "quadrupole_coupling_size_MHz": 6.51, "highest_NQR_line_MHz": 1.95}, "Al4": {"Vzz_1e21_V_per_m2": -2.42, "asymmetry": 0.48, "isotope": "27Al", "quadrupole_coupling_size_MHz": 8.59, "highest_NQR_line_MHz": 2.48}, "Al5": {"Vzz_1e21_V_per_m2": 1.51, "asymmetry": 0.31, "isotope": "27Al", "quadrupole_coupling_size_MHz": 5.35, "highest_NQR_line_MHz": 1.58}}}, "structure": {"cell": {"a": 4.303, "b": 24.906, "c": 6.803}, "sites": [["Ca", "4a", 0, 0.0204, 0], ["Ca", "4a", 0, 0.3241, 0.054], ["Pt", "4a", 0, 0.1091, 0.751], ["Pt", "4a", 0, 0.2726, 0.5745], ["Pt", "4a", 0, 0.4482, 0.7866], ["Al", "4a", 0, 0.1005, 0.3697], ["Al", "4a", 0, 0.2066, 0.8727], ["Al", "4a", 0, 0.2125, 0.2687], ["Al", "4a", 0, 0.3731, 0.5121], ["Al", "4a", 0, 0.4447, 0.1687]], "relaxed_in": "r²SCAN", "starting_structure": "a calculated one from the Alexandria database"}, "ground_state": {"method": "r²SCAN", "program": "dft", "energy_above_hull_meV_per_atom": 66, "magnetic_order": "none"}, "notes_on_the_results": {"notes": ["By Löwdin's projections in the DFT code, Pt1's d orbitals hold 9.07 electrons, and dxy + dx²−y² − (dxz + dyz)/2 − dz² is −0.07, with z along the axis of Vzz; Pt2's d orbitals hold 9.04 electrons, and dxy + dx²−y² − (dxz + dyz)/2 − dz² is +0.03, with z along the axis of Vzz; Pt3's d orbitals hold 9.08 electrons, and dxy + dx²−y² − (dxz + dyz)/2 − dz² is −0.01, with z along the axis of Vzz. These counts move charge from anions to cations, so they compare only between sites with like neighbours, and to about 0.03 electron. A positive imbalance makes Vzz more positive, but uneven p orbitals, which aren't counted, often outweigh it.", "The gradient at Pt1, Pt2 and Pt3 is what is left of large parts that cancel.", "At Ca1, Ca2, Al1, Al2, Al3, Al4 and Al5, a coarser mesh of k-points may change the gradient by up to a quarter, or by 0.04 × 10²¹ V/m² where it is small.", "We haven't compared a gradient at Pt1, Pt2 and Pt3 with measurement, so the known error doesn't cover it.", "Where the asymmetry is near 1, Vzz's sign and axis say little."]}, "run_times": {"this_property": ["r²SCAN single point with electric field gradients (20 atoms, 560 k-points): 5.5 min on 4 vCPUs (Intel Xeon).", "r²SCAN single point with electric field gradients on a coarser k-mesh as a check (20 atoms, 288 k-points): 1.9 min on 4 vCPUs (Intel Xeon).", "r²SCAN single point (20 atoms, 288 k-points): 18 s on 16 vCPUs (AMD EPYC).", "Together these used 34 vCPU-minutes."]}}